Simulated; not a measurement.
{"formula": "Fe2CoSi", "space_group": "F-43m", "property": "relaxed structure and ground state", "method": {"name": "revPBE", "program": "dft", "in_general": "The crystal is relaxed with density functional theory in a plane-wave PAW code, using revPBE, a GGA functional, with spin. DFT starts from a learned potential's guess (PET-MAD or PET-OMat) where that lies near the starting structure, and from the starting structure too where the guess goes far. A few collinear magnetic orders are tried wherever a moment survives, and the relaxation keeps the starting symmetry unless such an order lowers it. All this is at 0 K, for perfectly ordered crystals, without zero-point energy, spin–orbit coupling, a Hubbard U or long-range dispersion forces."}, "structure": {"cell": {"a": 5.635}, "sites": [["Fe", "4a", 0, 0, 0], ["Fe", "4c", 0.25, 0.25, 0.25], ["Co", "4b", 0.5, 0.5, 0.5], ["Si", "4d", 0.75, 0.75, 0.75]], "relaxed_in": "revPBE", "starting_structure": "a calculated one from the Materials Project", "before_relaxation": {"space_group": "F-43m", "cell": {"a": 5.559}, "sites": [["Fe", "4a", 0, 0, 0], ["Fe", "4c", 0.25, 0.25, 0.25], ["Co", "4b", 0.5, 0.5, 0.5], ["Si", "4d", 0.75, 0.75, 0.75]]}}, "values": {"volume_Å3_per_atom": 11.18, "density_g_per_cm3": 7.38, "formation_energy_eV_per_atom": -0.345, "band_gap_eV": 0.0, "magnetic_order": "ferromagnetic", "net_spin_moment_μB_per_formula_unit": 5.0, "largest_atomic_spin_moment_μB": 2.68}, "notes_on_the_results": {"notes": ["Relaxed Fe₂CoSi: space group F-43m, 4 atoms in the primitive cell, 11.18 Å³ per atom, 7.38 g/cm³", "Neighbours: Fe1 has 4 Fe at 2.44 Å, 4 Si at 2.44 Å and 6 Co at 2.82 Å. Fe2 has 4 Fe at 2.44 Å, 4 Co at 2.44 Å and 6 Si at 2.82 Å. Co has 4 Si at 2.44 Å and 10 Fe (4 at 2.44 and 6 at 2.82 Å). Si has 4 Co at 2.44 Å and 10 Fe (4 at 2.44 and 6 at 2.82 Å). The shortest Co–Co distance is 3.98 Å and Si–Si 3.98 Å.", "Formation energy: −0.345 eV per atom, from ferromagnetic bcc Fe (space group Im-3m), ferromagnetic hcp Co (space group P6_3/mmc) and Si (space group Fd-3m).", "Magnetism: ferromagnetic, with a net moment of 5.00 μB per formula unit (μ₀M = 1.302 T). The moments within atomic spheres, whose radii are about 0.4 of each atom's shortest bond and so grow with it, are Fe1 1.41, Fe2 2.68, Co 1.07, Si −0.05 μB.", "This is the lowest state found from 17 collinear starts. On the structure relaxed from parallel spins, rougher runs with fewer k-points give the states these energies in meV per Fe or Co atom, by the share of pairs that are opposed: parallel, 0; 1/4 of Fe1–Fe2 at 2.44 Å and 1/3 of Co–Fe1 at 2.82 Å, +102; 1/4 of Fe1–Fe2 at 2.44 Å and half of Co–Fe1 at 2.82 Å (0.8 μB on Co), +120. With each relaxed and with the full k-points, the best other state of short period lies 119 meV per Fe or Co atom higher. An order that turns over less often, as with two layers up and two down, or unevenly, as with one spin in four, lies closer to parallel spins, at +102 meV per Fe or Co atom in the rougher runs, but isn't counted as the best other state. The list leaves out further states, from +153 up.", "Band gap (revPBE): none, so it is a metal. The density of states at the Fermi level, averaged over about 0.1 eV, is 0.37 per eV per atom. Its spin polarisation is 66%, in favour of the majority spin."]}, "run_times": {"this_calculation": ["The learned potential PET-OMat, first guess at the structure, which DFT may not use (4 atoms): 11 s on 4 vCPUs (AMD EPYC).", "revPBE single point, 12 runs: from 3 s (4 atoms, 9×9×9 k-mesh, light settings) to 13 s (8 atoms, 1,323 k-points, spin-polarised) on 4 vCPUs (AMD EPYC), summing to 87 s.", "revPBE relaxation, 2 runs (4 atoms, spin-polarised): 11 s (1,024 k-points, 5 steps) and 25 s (17×17×17 k-mesh, 4 steps) on 4 vCPUs (AMD EPYC).", "revPBE relaxation, 2 runs (8 atoms, 500 k-points, spin-polarised, 5 steps): 6 to 13 s each on 16 vCPUs (AMD EPYC).", "revPBE single point, 9 runs (spin-polarised, light settings): from 4 s (4 atoms, 9×9×9 k-mesh) to 2.4 min (8 atoms, 512 k-points) on 4 vCPUs (AMD EPYC), summing to 7.6 min.", "revPBE single point (16 atoms, 256 k-points, spin-polarised, light settings): 30 s on 16 vCPUs (AMD EPYC).", "revPBE single point with band energies (4 atoms, 17×17×17 k-mesh, bands at 177 k-points, spin-polarised): 26 s on 4 vCPUs (AMD EPYC).", "Together these used 54 vCPU-minutes."]}}